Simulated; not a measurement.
{"formula": "BaPt(AsO4)2", "space_group": "P-3", "property": "lattice thermal conductivity", "of": {"temperature_K": 300}, "method": {"name": "the phonons' Boltzmann equation with three-phonon, four-phonon and isotope scattering, and wave-like tunnelling between branches, on forces from r²SCAN", "program": "The DFT code, phono3py 4.13 and FourPhonon 1.3, with our own scripts for the force constants", "known_error": "In our test of r²SCAN near 300 K on 44 crystals that are bonded in three dimensions, it lay typically 13% above single crystals' measured values and 50% above polycrystals', and one in ten was off by a factor of 2."}, "notes": ["The crystal is taken as perfectly ordered, and any mixing of its elements on one kind of site, as in a solid solution, would usually lower the conductivity, and greatly if their masses differ widely.", "The conductivity is a mean over directions, for the perfect lattice as it is at 0 K, whether or not that survives to this temperature.", "The force constants were fitted to the forces in 118 randomly displaced supercells, with Born charges found by perturbation theory with r²SCAN.", "The strongest bonds set the cubic forces' share, which says little of a loosely held atom.", "The carriers' medians are weighted by the heat that each mode carries, and that of the free path needn't be the product of the other two. These medians follow whichever modes still carry the heat, so more scattering can raise them.", "Branches are counted from the lowest at each wavevector.", "The phonons' mesh has 847 wavevectors, and a listed mode's share of the heat is that of all its equivalent wavevectors together. The modes nearest Γ also stand for the longer waves that the mesh misses, so their shares, and those of the lowest frequencies, depend on the mesh. The four-phonon rates are sampled at random, so the lifetime and share of a mode that is scattered mostly that way can be far off.", "Tunnelling between branches is in the conductivity, and is left out of the shares of the heat and of the medians.", "An element's sites are numbered in the order in which the structure lists them.", "Wavevectors q are in the reciprocal axes of the conventional cell.", "The values leave out spin–orbit coupling.", "The remaining notes are on the crystal's structure and ground state.", "In our tests on compounds of Rh, Ir, Pd, Pt or Au with oxygen or a halogen, the gap in r²SCAN was typically 30 to 50% narrower than HSE06's, which may itself be too wide."], "structure": {"cell": {"a": 4.941, "c": 7.956}, "sites": [["Ba", "1a", 0, 0, 0], ["Pt", "1b", 0, 0, 0.5], ["As", "2d", "1/3", "2/3", 0.2858], ["O", "2d", "1/3", "2/3", 0.0766], ["O", "6g", 0.0133, 0.3212, 0.3432]], "relaxed_in": "r²SCAN", "starting_structure": "a calculated one from the Alexandria database"}, "values": {"conductivity_W_per_m_K": 2.1, "conductivity_by_axis_W_per_m_K": {"a": 2.5, "b": 2.5, "c": 1.3}, "isotopically_pure_conductivity_W_per_m_K": 2.1, "conductivity_in_100_nm_grains_W_per_m_K": 1.7, "conductivity_by_axis_within_one_100_nm_grain_W_per_m_K": {"a": 2.0, "b": 2.0, "c": 1.1}, "frequency_below_which_heat_is_carried_in_100_nm_grains_cm-1": {"50%": 57, "90%": 249}, "percent_of_heat_by_the_lowest_three_branches_in_100_nm_grains": 64, "lattice_thermal_diffusivity_mm2_per_s": 0.96, "isochoric_heat_capacity_MJ_per_m3_K": 2.17, "heat_carriers": {"median_free_path_nm": 15, "median_speed_km_per_s": 2.3, "median_lifetime_ps": 6.2, "percent_of_heat_capacity_that_carries_half_the_heat": 0.86}, "frequency_below_which_heat_is_carried_cm-1": {"50%": 47, "90%": 229}, "percent_of_heat_by_frequency_cm-1": {"0 to 50": 52, "50 to 100": 27, "100 to 150": 4, "150 to 200": 3, "200 to 250": 6, "250 to 300": 1, "300 to 350": 2, "over 350": 5}, "percent_of_heat_by_branch": {"1": 21, "2": 23, "3": 27, "4": 3, "5": 3, "6": 3, "7 to 36": 20}, "modes_that_carry_the_most_heat": [{"branch": 3, "at": "q = (1/11, 0, 0)", "equivalent_wavevectors": 6, "frequency_cm-1": 31, "speed_km_per_s": 4.3, "lifetime_ps": 28, "percent_of_heat": 9.5}, {"branch": 2, "at": "q = (1/11, 0, 0)", "equivalent_wavevectors": 6, "frequency_cm-1": 19, "speed_km_per_s": 2.8, "lifetime_ps": 25, "percent_of_heat": 3.7}, {"branch": 1, "at": "q = (1/11, 0, 0)", "equivalent_wavevectors": 6, "frequency_cm-1": 17, "speed_km_per_s": 2.6, "lifetime_ps": 29, "percent_of_heat": 3.5}, {"branch": 3, "at": "q = (1/11, 0, 1/7)", "equivalent_wavevectors": 6, "frequency_cm-1": 41, "speed_km_per_s": 4.2, "lifetime_ps": 8.9, "percent_of_heat": 2.4}, {"branch": 2, "at": "q = (0, 1/11, 1/7)", "equivalent_wavevectors": 6, "frequency_cm-1": 26, "speed_km_per_s": 2.8, "lifetime_ps": 20, "percent_of_heat": 2.4}, {"branch": 1, "at": "q = (0, 1/11, 1/7)", "equivalent_wavevectors": 6, "frequency_cm-1": 19, "speed_km_per_s": 2.1, "lifetime_ps": 33, "percent_of_heat": 2.2}, {"branch": 3, "at": "q = (0, 0, 1/7)", "equivalent_wavevectors": 2, "frequency_cm-1": 21, "speed_km_per_s": 3.4, "lifetime_ps": 33, "percent_of_heat": 2.0}, {"branch": 3, "at": "q = (0, 1/11, 1/7)", "equivalent_wavevectors": 6, "frequency_cm-1": 38, "speed_km_per_s": 4.0, "lifetime_ps": 8.4, "percent_of_heat": 2.0}], "heat_capacity_weighted_anharmonic_linewidth_percent_of_frequency": 3.5, "cubic_forces_at_classical_thermal_displacements_percent_of_harmonic": 15, "four_phonon_percent_of_heat_carrying_phonons_scattering": 16, "tunnelling_percent_of_conductivity": 13}, "ground_state": {"method": "r²SCAN", "program": "dft", "energy_above_hull_meV_per_atom": 26, "magnetic_order": "none"}, "notes_on_the_results": {"notes": ["The conductivity would be 18% higher without four-phonon scattering, and unchanged in the relaxation-time approximation.", "Our own correction for the longest sound waves, which phono3py's mesh samples poorly, gives 12% of the conductivity.", "The grains' walls are taken to scatter every phonon. The conductivity in grains includes 0.28 W/(m K) of tunnelling, which was calculated again with the walls' scattering added to the modes' widths. The values by axis within one grain include tunnelling.", "Tunnelling isn't calculated again for the mean values without four-phonon scattering and with one isotope of each element, but is held at 0.28 W/(m K).", "By the fitted force constants, the lowest optical mode at Γ is 74 cm⁻¹, moving the atoms mostly perpendicular to c, with 74% of its kinetic energy on Ba and 13% on Pt; and the lowest mode of the waves that double the cell, at A, is 46 cm⁻¹, moving the atoms mostly perpendicular to c, with 46% of its kinetic energy on Pt, 28% on As and 26% on O (25% on O2). A mode can be low because its atoms are heavy, so these shares needn't show which atom is held most loosely.", "A separate calculation of its harmonic spectrum, by frozen waves, found no imaginary mode at its own wavevectors."]}, "run_times": {"this_property": ["Drawing of randomly displaced supercells: 2 s on 4 vCPUs (AMD EPYC).", "r²SCAN single point, 94 runs: from 13 s (36 atoms, 6 k-points) to 54 s (48 atoms, 2×2×2 k-mesh) on 4 vCPUs (Intel Xeon), summing to 43 min.", "r²SCAN single point, 28 runs (60 atoms): from 6 s to 22 s (both of those: 6 k-points) on 16 vCPUs (Intel Xeon), summing to 5.6 min.", "r²SCAN DFPT permittivity and Born charges with their ground state (12 atoms, 150 k-points, further k-points of its own for the field's response): 9 s on 16 vCPUs (Intel Xeon).", "phono3py and FourPhonon, phonon Boltzmann transport with three-phonon scattering and randomly sampled four-phonon processes, after a fit of force constants to given forces (12 atoms, 847 three-phonon q-points): 4.7 min on 16 vCPUs (Intel Xeon).", "Together these used 5.7 vCPU-hours."]}}